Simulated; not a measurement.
{"material": "Pd₅B₂ on 6H-SiC(000-1)", "family": "contacts to silicon carbide", "design": {"semiconductor": "6H-SiC", "face": "(000-1)", "contact": "Pd5B2"}, "name": "Pd₅B₂ on 6H-SiC(000-1)", "semiconductor": "6H-SiC", "semiconductor_face": "(000-1)", "contact": "Pd5B2", "contact_structure": "relaxed from COD 1525620", "contact_space_group": "C2/c", "spin": "none, so any magnetic order is left out", "terminating_element": null, "segregated_element": null, "method": "Periodic cells of alternating semiconductor and contact, each with two interfaces and its own orientation of the contact, which takes the strain. The learned potential PET-MAD chose each cell's endings and arrangement. Our DFT code then relaxed all but the semiconductor's middle in r²SCAN (PAW, 480 eV). A barrier joins r²SCAN's Fermi level to the bulk's HSE06 band edges through the electrostatic potential in that middle, with spin–orbit coupling in the valence edge. It is the named face's, and the interface energy is the mean of that face's and the opposite one's. The interface energy is against the bulk semiconductor and the strained contact, whose strain energy is the learned potential's, at the chemical potentials given, which are in the middle of any range that is left free, and against the pure element for any added atoms. That with no reservoir has each cell at the potentials that favour it least, of those that the two crystals allow. A relaxation has settled once its forces are under 0.12 eV/Å and the next step promises under 0.03 eV, or once they are under 0.35 eV/Å and two steps have gained under 0.03 eV.", "check_against_measurements": {"summary": "This method failed its comparison with measurements on such contacts. Against 8 published barriers of cleanly laid or reacted contacts on bare 6H-SiC, it was 0.39 eV off (root mean square), and 0.18 eV too high on average. Seven more, on oxygen-covered 3C-SiC, were 0.71 eV too low. Over all 15, the difference between two contacts was 0.51 eV off, which is worse than the 0.41 eV of predicting none, and had the right sign in only 12 of 23 pairs that differ by 0.2 eV or more. Most compounds, and interface energies, are unchecked. The calculated gaps are 0.11 to 0.14 eV under the measured ones in Hara's thesis (Kyoto University). So these values are this method's, and aren't known to be a real contact's.", "properties": {}}, "notes": ["on this polar face the barrier is rough, as the potential's slope in the semiconductor's middle is followed in a straight line to the face", "every interface is clean and at 0 K; the search lets the outer 3 to 4 Å of each crystal mix, which for a reactive metal can take up most or all of the contact, as that may be only 11 Å thick", "the search is short and can miss the lowest arrangement, and the barriers have no image lowering or band bending", "the k-mesh is shifted to leave out the zone's centre, so states at a band's very edge aren't sampled; a negative barrier means that the Fermi level lies in the band, and its size is rough", "VASP supplied the band edges' small steps from the k-mesh to the true extrema, and the spin–orbit shift", "the search could add or remove outer atoms, so the element that meets the contact needn't be the one that usually ends this face"], "caution": "Some of these results are doubtful; see the notes after them.", "electron_barrier_eV": 1.07, "hole_barrier_eV": 1.84, "hse06_band_gap_eV": 2.91, "interface_energy_J_per_m2": 1.31, "interface_energy_with_no_reservoir_J_per_m2": 1.9, "values_are": "means over the cells", "cells_without_a_result": 0, "barrier_standard_error_eV": 0.33, "barrier_standard_error_is": "from these cells' scatter", "chemical_potentials_against_the_elements_eV": {"Si": -0.36, "C": -0.36, "Pd": -0.19, "B": -0.47}, "cells": [{"contact_face": "(110)", "contact_strains_percent": [3.8, -5.4], "area_angstrom2": 73.8, "formula": "C72B19Pd57Si82", "electron_barrier_eV": 0.74, "hole_barrier_eV": 2.17, "interface_energy_J_per_m2": 1.16, "rough_electron_barrier_at_the_opposite_face_eV": 1.02, "k_mesh": [6, 2, 1], "largest_force_eV_per_angstrom": 0.058, "relaxation_settled": true, "thickest_mixed_layer_angstrom": 2.0, "contact_atoms": 76, "contact_atoms_over_3.6_angstrom_from_the_semiconductors": 46, "structure_from_the_learned_potential": {"lattice_angstrom": [[4.615, 2.664, 0.0], [-9.23, 10.658, 0.0], [0.758, 2.173, 35.661]], "species": ["Pd", "Pd", "Pd", "B", "Pd", "B", "Pd", "B", "Pd", "B", "Pd", "Pd", "B", "Pd", "Pd", "Pd", "Pd", "Pd", "Pd", "Pd", "Pd", "Si", "Si", "Si", "Si", "Si", "Si", "Si", "Si", "Si", "C", "C", "C", "C", "C", "C", "C", "C", "C", "Si", "Si", "Si", "Si", "Si", "Si", "Si", "Si", "Si", "C", "C", "C", "C", "C", "C", "C", "C", "C", "Si", "Si", "Si", "Si", "Si", "Si", "Si", "Si", "Si", "C", "C", "C", "C", "C", "C", "C", "C", "C", "Si", "Si", "Si", "Si", "Si", "Si", "Si", "Si", "Si", "C", "C", "C", "C", "C", "C", "C", "C", "C", "Si", "Si", "Si", "Si", "Si", "Si", "Si", "Si", "Si", "C", "C", "C", "C", "C", "C", "C", "C", "C", "Si", "Si", "Si", "Si", "Si", "Si", "Si", "Si", "Si", "C", "C", "C", "C", "C", "C", "C", "C", "C", "Si", "Si", "Si", "Si", "Si", "Si", "Si", "Si", "Si", "C", "C", "C", "C", "C", "C", "C", "C", "C", "Si", "Si", "Si", "Si", "Si", "Si", "Si", "Si", "Si", "C", "C", "C", "C", "C", "C", "C", "C", "C", "Si", "Si", "Si", "Si", "Si", "Si", "Si", "Si", "Si", "Pd", "Pd", "Pd", "Pd", "Pd", "Pd", "Pd", "Pd", "Pd", "Pd", "B", "Si", "B", "B", "Pd", "B", "Pd", "Pd", "Pd", "Pd", "Pd", "Pd", "B", "B", "Pd", "Pd", "Pd", "Pd", "Pd", "Pd", "B", "B", "Pd", "Pd", "Pd", "Pd", "B", "B", "Pd", "Pd", "Pd", "Pd", "Pd", "Pd", "B", "B", "Pd", "Pd", "Pd", "Pd", "B", "B", "Pd", "Pd", "Pd", "Pd"], "cartesian_positions_angstrom": [[-4.556, 11.012, -14.972], [-0.386, 5.818, -14.874], [0.43, 1.584, -14.908], [0.574, 3.853, -14.732], [-4.186, 6.667, -14.89], [-3.728, 8.885, -14.854], [3.15, 2.412, -14.134], [-2.367, 5.892, -14.021], [-1.897, 8.034, -14.037], [-6.468, 10.847, -14.015], [-5.603, 8.796, -13.823], [-0.926, 3.633, -13.231], [-0.845, 1.514, -13.145], [1.708, 4.491, -12.898], [-3.7, 4.453, -12.81], [-7.972, 9.894, -12.779], [-3.124, 9.792, -12.458], [1.088, 1.869, -12.343], [-5.547, 11.165, -12.199], [-4.579, 6.954, -12.209], [-1.659, 6.147, -12.093], [1.547, 4.428, -10.496], [0.06, 7.115, -10.474], [-6.196, 7.148, -10.461], [-4.592, 9.766, -10.414], [-7.688, 9.794, -10.424], [-1.532, 4.41, -10.43], [-3.081, 7.123, -10.342], [3.013, 1.763, -10.318], [0.023, 1.772, -10.315], [-4.631, 6.209, -9.794], [1.556, 6.198, -9.796], [-6.152, 8.897, -9.788], [-4.614, 11.554, -9.763], [3.075, 3.556, -9.79], [-3.065, 8.881, -9.748], [-1.505, 6.221, -9.777], [0.005, 3.564, -9.777], [-7.711, 11.525, -9.654], [-6.153, 8.886, -7.884], [1.544, 6.215, -7.893], [-4.62, 6.221, -7.884], [3.072, 3.553, -7.87], [0.002, 3.562, -7.875], [-1.527, 6.219, -7.881], [-3.073, 8.887, -7.855], [-4.622, 11.546, -7.855], [-7.699, 11.535, -7.8], [-3.073, 5.332, -7.278], [-4.616, 7.993, -7.26], [-1.534, 7.992, -7.258], [-3.074, 10.663, -7.253], [-1.536, 2.667, -7.262], [0.006, 5.336, -7.261], [1.535, 2.672, -7.242], [-6.148, 10.649, -7.231], [-4.632, 13.317, -7.228], [-6.148, 10.653, -5.34], [-4.615, 7.992, -5.356], [-3.074, 10.66, -5.35], [-3.074, 5.33, -5.364], [-1.535, 7.993, -5.353], [-1.537, 2.668, -5.357], [0.003, 5.333, -5.357], [-0.007, -0.001, -5.337], [1.538, 2.672, -5.344], [1.539, 0.889, -4.721], [-6.151, 8.878, -4.719], [-4.612, 11.544, -4.715], [-4.612, 6.216, -4.727], [-3.076, 8.88, -4.726], [1.54, 6.22, -4.728], [-1.538, 6.216, -4.728], [3.075, 3.558, -4.717], [-0.002, 3.557, -4.723], [1.538, 0.888, -2.831], [-6.153, 8.882, -2.831], [-4.615, 11.546, -2.831], [-4.615, 6.217, -2.831], [-3.077, 8.882, -2.831], [1.538, 6.217, -2.831], [-1.538, 6.217, -2.831], [3.077, 3.553, -2.831], [0.0, 3.553, -2.831], [0.0, 1.776, -2.204], [-7.692, 9.77, -2.204], [-6.153, 12.434, -2.204], [-1.538, 9.77, -2.204], [-4.615, 9.77, -2.204], [0.0, 7.105, -2.204], [-3.077, 7.105, -2.204], [1.538, 4.441, -2.204], [-1.538, 4.441, -2.204], [0.0, 1.776, -0.317], [-7.692, 9.77, -0.317], [-6.153, 12.434, -0.317], [-1.538, 9.77, -0.317], [-4.615, 9.77, -0.317], [0.0, 7.105, -0.317], [-3.077, 7.105, -0.317], [1.538, 4.441, -0.317], [-1.538, 4.441, -0.317], [-6.153, 10.658, 0.307], [-4.615, 7.993, 0.307], [-3.077, 10.658, 0.307], [-3.077, 5.329, 0.307], [-1.538, 7.993, 0.307], [-1.538, 2.664, 0.307], [0.0, 5.329, 0.307], [0.0, 0.0, 0.307], [1.538, 2.664, 0.307], [-6.153, 10.658, 2.2], [-4.615, 7.993, 2.2], [-3.077, 10.658, 2.2], [-3.077, 5.329, 2.2], [-1.538, 7.993, 2.2], [-1.538, 2.664, 2.2], [0.0, 5.329, 2.2], [0.0, 0.0, 2.2], [1.538, 2.664, 2.2], [0.0, 1.776, 2.831], [-7.692, 9.77, 2.831], [-6.153, 12.434, 2.831], [-1.538, 9.77, 2.831], [-4.615, 9.77, 2.831], [0.0, 7.105, 2.831], [-3.077, 7.105, 2.831], [1.538, 4.441, 2.831], [-1.538, 4.441, 2.831], [-0.001, 1.776, 4.718], [-7.689, 9.769, 4.709], [-6.153, 12.439, 4.709], [-1.539, 9.767, 4.709], [-4.617, 9.772, 4.708], [0.002, 7.098, 4.712], [-3.08, 7.1, 4.709], [1.537, 4.437, 4.718], [-1.537, 4.432, 4.714], [1.545, 0.887, 5.339], [-6.15, 8.88, 5.352], [-4.616, 11.549, 5.347], [-4.62, 6.208, 5.347], [-3.082, 8.882, 5.338], [1.542, 6.211, 5.362], [-1.539, 6.209, 5.338], [3.074, 3.554, 5.354], [-0.0, 3.553, 5.371], [-3.092, 8.872, 7.21], [-1.55, 6.211, 7.21], [-4.616, 11.568, 7.224], [-4.628, 6.201, 7.226], [3.079, 3.554, 7.241], [-7.689, 11.546, 7.212], [-3.06, 3.549, 7.248], [-6.139, 8.875, 7.231], [0.004, 3.549, 7.266], [-3.078, 10.661, 7.838], [1.553, 2.652, 7.873], [-1.564, 7.982, 7.84], [-4.618, 7.973, 7.859], [-3.08, 5.319, 7.86], [-6.145, 10.66, 7.862], [-0.001, 5.352, 7.874], [0.008, 0.011, 7.851], [-1.533, 2.655, 7.907], [-1.906, 7.769, 9.678], [-3.068, 10.761, 9.684], [1.331, 2.374, 9.734], [-6.035, 10.666, 9.731], [0.07, 5.531, 9.733], [-3.142, 5.55, 9.737], [-4.386, 7.765, 9.735], [0.019, 0.365, 9.72], [-1.331, 2.49, 9.804], [-5.999, 8.812, 11.095], [0.105, 3.773, 11.146], [-4.992, 5.946, 11.211], [-2.913, 3.661, 11.224], [-4.546, 11.814, 11.118], [-3.103, 9.116, 11.284], [-7.384, 11.29, 11.594], [2.813, 3.308, 11.376], [-1.512, 6.08, 11.406], [-3.44, 7.066, 13.114], [-1.819, 8.289, 13.007], [-7.695, 9.265, 13.102], [-2.656, 5.07, 13.174], [1.505, 3.892, 13.065], [-0.002, 1.971, 13.172], [2.105, 2.146, 13.283], [-4.674, 9.989, 13.396], [-0.394, 4.763, 13.614], [-6.17, 7.623, 13.635], [-0.193, 7.44, 13.944], [-2.459, 3.066, 13.999], [-5.124, 12.725, 14.038], [-0.643, 3.536, 15.262], [-4.898, 8.758, 15.062], [-2.474, 5.598, 15.272], [-7.191, 10.995, 14.625], [-2.83, 8.504, 15.272], [1.571, 3.231, 15.153], [-4.967, 6.827, 16.02], [-0.454, 1.522, 15.894], [-4.236, 4.775, 16.11], [-8.656, 10.143, 16.002], [0.207, 5.316, 16.308], [-4.368, 10.616, 16.118], [-1.889, 3.553, 16.992], [-6.531, 9.011, 16.521], [2.382, 4.039, 17.005], [-2.284, 9.574, 17.041], [-5.908, 12.577, 17.055], [-1.366, 7.271, 17.312], [-7.962, 10.954, 17.854], [-3.439, 5.6, 18.024], [0.782, 3.125, 17.985], [-3.921, 8.493, 17.937], [-1.332, 5.313, 18.206], [-5.803, 10.59, 17.9], [0.569, 5.766, 18.986], [-3.891, 11.083, 18.822], [3.339, 4.106, 18.877], [-1.386, 9.484, 18.943], [0.676, 1.806, 19.682], [-3.968, 7.128, 19.544], [-1.546, 4.008, 19.959], [-6.03, 9.491, 19.694], [-1.939, 6.687, 20.085], [-6.446, 12.279, 19.865]]}, "structure_relaxed_in_r2scan": {"lattice_angstrom": [[4.615, 2.664, 0.0], [-9.23, 10.658, 0.0], [0.738, 2.124, 35.653]], "species": ["Pd", "Pd", "Pd", "B", "Pd", "B", "Pd", "B", "Pd", "B", "Pd", "Pd", "B", "Pd", "Pd", "Pd", "Pd", "Pd", "Pd", "Pd", "Pd", "Si", "Si", "Si", "Si", "Si", "Si", "Si", "Si", "Si", "C", "C", "C", "C", "C", "C", "C", "C", "C", "Si", "Si", "Si", "Si", "Si", "Si", "Si", "Si", "Si", "C", "C", "C", "C", "C", "C", "C", "C", "C", "Si", "Si", "Si", "Si", "Si", "Si", "Si", "Si", "Si", "C", "C", "C", "C", "C", "C", "C", "C", "C", "Si", "Si", "Si", "Si", "Si", "Si", "Si", "Si", "Si", "C", "C", "C", "C", "C", "C", "C", "C", "C", "Si", "Si", "Si", "Si", "Si", "Si", "Si", "Si", "Si", "C", "C", "C", "C", "C", "C", "C", "C", "C", "Si", "Si", "Si", "Si", "Si", "Si", "Si", "Si", "Si", "C", "C", "C", "C", "C", "C", "C", "C", "C", "Si", "Si", "Si", "Si", "Si", "Si", "Si", "Si", "Si", "C", "C", "C", "C", "C", "C", "C", "C", "C", "Si", "Si", "Si", "Si", "Si", "Si", "Si", "Si", "Si", "C", "C", "C", "C", "C", "C", "C", "C", "C", "Si", "Si", "Si", "Si", "Si", "Si", "Si", "Si", "Si", "Pd", "Pd", "Pd", "Pd", "Pd", "Pd", "Pd", "Pd", "Pd", "Pd", "B", "Si", "B", "B", "Pd", "B", "Pd", "Pd", "Pd", "Pd", "Pd", "Pd", "B", "B", "Pd", "Pd", "Pd", "Pd", "Pd", "Pd", "B", "B", "Pd", "Pd", "Pd", "Pd", "B", "B", "Pd", "Pd", "Pd", "Pd", "Pd", "Pd", "B", "B", "Pd", "Pd", "Pd", "Pd", "B", "B", "Pd", "Pd", "Pd", "Pd"], "cartesian_positions_angstrom": [[-4.522, 11.048, -15.006], [-0.322, 5.808, -14.872], [0.42, 1.624, -14.882], [0.603, 3.823, -14.743], [-4.126, 6.677, -14.809], [-3.624, 8.879, -14.857], [3.209, 2.437, -14.093], [-2.297, 5.841, -14.011], [-1.813, 8.003, -14.04], [-6.344, 10.837, -13.959], [-5.414, 8.835, -13.734], [-0.916, 3.636, -13.241], [-0.815, 1.537, -13.072], [1.72, 4.487, -12.895], [-3.672, 4.415, -12.779], [-7.872, 9.91, -12.821], [-3.021, 9.855, -12.518], [1.161, 1.863, -12.336], [-5.458, 11.216, -12.153], [-4.666, 6.838, -12.152], [-1.662, 6.126, -12.081], [1.537, 4.422, -10.504], [0.065, 7.102, -10.467], [-6.234, 7.154, -10.446], [-4.602, 9.746, -10.434], [-7.688, 9.793, -10.451], [-1.556, 4.38, -10.433], [-3.088, 7.121, -10.34], [2.989, 1.774, -10.317], [0.015, 1.761, -10.336], [-4.642, 6.203, -9.795], [1.541, 6.183, -9.764], [-6.164, 8.896, -9.766], [-4.62, 11.553, -9.779], [3.068, 3.556, -9.78], [-3.084, 8.872, -9.734], [-1.514, 6.209, -9.785], [-0.006, 3.554, -9.78], [-7.722, 11.517, -9.65], [-6.163, 8.888, -7.881], [1.534, 6.21, -7.885], [-4.629, 6.221, -7.889], [3.068, 3.555, -7.873], [-0.008, 3.56, -7.882], [-1.532, 6.216, -7.89], [-3.085, 8.883, -7.853], [-4.633, 11.545, -7.87], [-7.71, 11.535, -7.805], [-3.08, 5.334, -7.274], [-4.627, 7.991, -7.251], [-1.541, 7.99, -7.256], [-3.087, 10.662, -7.248], [-1.542, 2.666, -7.248], [-0.006, 5.332, -7.25], [1.528, 2.672, -7.238], [-6.157, 10.653, -7.226], [-4.639, 13.314, -7.223], [-6.153, 10.655, -5.341], [-4.621, 7.991, -5.354], [-3.082, 10.66, -5.351], [-3.079, 5.331, -5.365], [-1.539, 7.991, -5.356], [-1.541, 2.666, -5.353], [-0.004, 5.33, -5.355], [-0.012, -0.004, -5.339], [1.532, 2.671, -5.346], [1.534, 0.889, -4.718], [-6.157, 8.879, -4.716], [-4.618, 11.544, -4.71], [-4.617, 6.215, -4.723], [-3.079, 8.88, -4.724], [1.535, 6.22, -4.725], [-1.542, 6.217, -4.723], [3.071, 3.556, -4.713], [-0.005, 3.556, -4.717], [1.538, 0.888, -2.831], [-6.153, 8.882, -2.831], [-4.615, 11.546, -2.831], [-4.615, 6.217, -2.831], [-3.077, 8.882, -2.831], [1.538, 6.217, -2.831], [-1.538, 6.217, -2.831], [3.077, 3.553, -2.831], [0.0, 3.553, -2.831], [0.0, 1.776, -2.204], [-7.692, 9.77, -2.204], [-6.153, 12.434, -2.204], [-1.538, 9.77, -2.204], [-4.615, 9.77, -2.204], [0.0, 7.105, -2.204], [-3.077, 7.105, -2.204], [1.538, 4.441, -2.204], [-1.538, 4.441, -2.204], [0.0, 1.776, -0.317], [-7.692, 9.77, -0.317], [-6.153, 12.434, -0.317], [-1.538, 9.77, -0.317], [-4.615, 9.77, -0.317], [0.0, 7.105, -0.317], [-3.077, 7.105, -0.317], [1.538, 4.441, -0.317], [-1.538, 4.441, -0.317], [-6.153, 10.658, 0.307], [-4.615, 7.993, 0.307], [-3.077, 10.658, 0.307], [-3.077, 5.329, 0.307], [-1.538, 7.993, 0.307], [-1.538, 2.664, 0.307], [0.0, 5.329, 0.307], [0.0, 0.0, 0.307], [1.538, 2.664, 0.307], [-6.153, 10.658, 2.2], [-4.615, 7.993, 2.2], [-3.077, 10.658, 2.2], [-3.077, 5.329, 2.2], [-1.538, 7.993, 2.2], [-1.538, 2.664, 2.2], [0.0, 5.329, 2.2], [0.0, 0.0, 2.2], [1.538, 2.664, 2.2], [0.0, 1.776, 2.831], [-7.692, 9.77, 2.831], [-6.153, 12.434, 2.831], [-1.538, 9.77, 2.831], [-4.615, 9.77, 2.831], [0.0, 7.105, 2.831], [-3.077, 7.105, 2.831], [1.538, 4.441, 2.831], [-1.538, 4.441, 2.831], [-0.001, 1.78, 4.723], [-7.692, 9.773, 4.715], [-6.154, 12.441, 4.716], [-1.539, 9.773, 4.713], [-4.619, 9.778, 4.713], [0.003, 7.102, 4.716], [-3.08, 7.105, 4.712], [1.538, 4.442, 4.724], [-1.538, 4.438, 4.719], [1.542, 0.889, 5.341], [-6.153, 8.887, 5.346], [-4.617, 11.554, 5.347], [-4.62, 6.213, 5.339], [-3.083, 8.887, 5.328], [1.542, 6.217, 5.358], [-1.54, 6.215, 5.336], [3.074, 3.557, 5.352], [-0.002, 3.558, 5.365], [-3.092, 8.878, 7.202], [-1.551, 6.222, 7.213], [-4.62, 11.573, 7.235], [-4.628, 6.209, 7.221], [3.077, 3.561, 7.244], [-7.693, 11.551, 7.223], [-3.06, 3.561, 7.254], [-6.144, 8.883, 7.234], [0.002, 3.555, 7.264], [-3.079, 10.664, 7.833], [1.548, 2.661, 7.864], [-1.567, 7.993, 7.833], [-4.619, 7.982, 7.838], [-3.082, 5.334, 7.858], [-6.146, 10.665, 7.869], [0.0, 5.36, 7.868], [0.001, 0.02, 7.86], [-1.535, 2.663, 7.901], [-1.9, 7.8, 9.677], [-3.107, 10.739, 9.682], [1.307, 2.396, 9.724], [-5.981, 10.638, 9.739], [0.101, 5.499, 9.724], [-3.148, 5.586, 9.736], [-4.406, 7.801, 9.711], [0.02, 0.381, 9.739], [-1.36, 2.527, 9.808], [-6.045, 8.792, 11.11], [0.099, 3.766, 11.155], [-4.987, 6.019, 11.206], [-2.941, 3.71, 11.242], [-4.522, 11.827, 11.152], [-3.134, 9.082, 11.3], [-7.356, 11.307, 11.57], [2.827, 3.328, 11.375], [-1.476, 6.108, 11.339], [-3.364, 7.013, 13.13], [-1.796, 8.315, 12.992], [-7.655, 9.274, 13.116], [-2.662, 4.999, 13.201], [1.459, 3.828, 13.091], [0.036, 1.966, 13.163], [2.156, 2.16, 13.263], [-4.649, 9.978, 13.44], [-0.48, 4.76, 13.626], [-6.138, 7.618, 13.654], [-0.192, 7.422, 13.939], [-2.483, 2.99, 13.991], [-5.091, 12.706, 14.035], [-0.616, 3.487, 15.253], [-4.907, 8.758, 15.09], [-2.52, 5.584, 15.307], [-7.162, 10.991, 14.639], [-2.829, 8.46, 15.309], [1.593, 3.174, 15.198], [-4.989, 6.824, 16.047], [-0.458, 1.474, 15.864], [-4.274, 4.768, 16.111], [-8.62, 10.124, 16.023], [0.162, 5.282, 16.291], [-4.295, 10.606, 16.157], [-1.909, 3.49, 16.961], [-6.489, 9.058, 16.599], [2.405, 3.976, 17.032], [-2.334, 9.628, 17.042], [-5.846, 12.557, 17.13], [-1.362, 7.241, 17.332], [-7.952, 10.994, 17.865], [-3.444, 5.578, 18.026], [0.765, 3.116, 17.992], [-3.904, 8.466, 17.98], [-1.323, 5.248, 18.146], [-5.813, 10.606, 18.006], [0.561, 5.738, 18.96], [-3.842, 11.078, 18.845], [3.315, 4.108, 18.908], [-1.382, 9.46, 18.939], [0.69, 1.777, 19.655], [-3.973, 7.114, 19.598], [-1.556, 3.996, 19.939], [-5.96, 9.483, 19.772], [-1.922, 6.677, 20.053], [-6.428, 12.264, 19.926]]}}, {"contact_face": "(110)", "contact_strains_percent": [1.1, -2.9], "area_angstrom2": 73.8, "formula": "C80B19Pd60Si89", "electron_barrier_eV": 1.39, "hole_barrier_eV": 1.51, "interface_energy_J_per_m2": 1.45, "rough_electron_barrier_at_the_opposite_face_eV": 1.24, "k_mesh": [4, 4, 1], "largest_force_eV_per_angstrom": 0.106, "relaxation_settled": true, "thickest_mixed_layer_angstrom": 0.2, "contact_atoms": 79, "contact_atoms_over_3.6_angstrom_from_the_semiconductors": 54, "structure_from_the_learned_potential": {"lattice_angstrom": [[6.153, 5.329, 0.0], [-4.615, 7.993, 0.0], [2.158, 2.792, 38.469]], "species": ["Pd", "Pd", "Pd", "B", "B", "Pd", "Pd", "Pd", "Pd", "Pd", "B", "Pd", "Pd", "Pd", "Pd", "Pd", "Pd", "Pd", "Pd", "Si", "Si", "Si", "Si", "Si", "Si", "Si", "Si", "Si", "C", "C", "C", "C", "C", "C", "C", "C", "Si", "Si", "Si", "Si", "Si", "Si", "Si", "Si", "C", "C", "C", "C", "C", "C", "C", "C", "C", "Si", "Si", "Si", "Si", "Si", "Si", "Si", "Si", "Si", "Si", "C", "C", "C", "C", "C", "C", "C", "C", "C", "Si", "Si", "Si", "Si", "Si", "Si", "Si", "Si", "Si", "C", "C", "C", "C", "C", "C", "C", "C", "C", "Si", "Si", "Si", "Si", "Si", "Si", "Si", "Si", "Si", "C", "C", "C", "C", "C", "C", "C", "C", "C", "Si", "Si", "Si", "Si", "Si", "Si", "Si", "Si", "Si", "C", "C", "C", "C", "C", "C", "C", "C", "C", "Si", "Si", "Si", "Si", "Si", "Si", "Si", "Si", "Si", "C", "C", "C", "C", "C", "C", "C", "C", "C", "Si", "Si", "Si", "Si", "Si", "Si", "Si", "Si", "Si", "C", "C", "C", "C", "C", "C", "C", "C", "C", "Si", "Si", "Si", "Si", "Si", "Si", "Si", "Si", "Si", "C", "C", "C", "C", "C", "C", "C", "C", "C", "Si", "Si", "Si", "Si", "Si", "Si", "Pd", "Si", "Si", "Pd", "Pd", "Pd", "Pd", "Pd", "Pd", "Pd", "B", "B", "Pd", "Pd", "Pd", "Pd", "Pd", "Pd", "B", "B", "Pd", "Pd", "Pd", "Pd", "B", "B", "Pd", "Pd", "Pd", "Pd", "B", "B", "Pd", "Pd", "Pd", "Pd", "Pd", "Pd", "B", "B", "Pd", "Pd", "Pd", "Pd", "B", "B", "Pd", "Pd", "Pd", "Pd", "Pd", "Pd", "B", "B", "Pd", "Pd", "Pd", "Pd", "B", "B", "Pd", "Pd"], "cartesian_positions_angstrom": [[0.74, 11.74, -14.939], [-0.094, 5.038, -14.888], [1.49, 7.276, -14.87], [1.786, 9.908, -14.696], [1.002, 3.211, -14.725], [0.715, 0.69, -14.678], [-1.206, 7.753, -13.751], [2.697, 2.381, -13.817], [3.984, 6.392, -13.736], [3.254, 9.1, -13.507], [5.807, 5.296, -13.096], [-0.333, 2.811, -12.925], [2.479, 11.678, -12.608], [1.67, 4.627, -12.711], [0.64, 9.59, -12.698], [4.27, 4.064, -12.477], [-0.973, 5.494, -12.368], [1.584, 7.172, -12.243], [-3.094, 8.895, -11.848], [-1.269, 9.976, -10.82], [-0.165, 1.996, -10.687], [-3.071, 7.411, -10.064], [1.553, 9.882, -10.48], [1.55, 4.491, -10.408], [0.032, 7.153, -10.405], [-1.524, 4.552, -10.375], [3.023, 7.184, -10.392], [4.626, 4.516, -10.304], [4.62, 6.32, -9.831], [3.085, 8.972, -9.817], [0.002, 8.955, -9.811], [3.079, 3.575, -9.775], [-1.534, 6.334, -9.722], [1.554, 11.64, -9.717], [0.009, 3.61, -9.754], [1.54, 6.242, -9.702], [-0.012, 8.906, -7.899], [4.615, 6.251, -7.893], [3.07, 3.53, -7.888], [3.072, 8.917, -7.89], [1.526, 11.554, -7.836], [0.008, 3.544, -7.875], [-1.51, 6.229, -7.834], [1.543, 6.228, -7.837], [3.086, 5.325, -7.268], [1.537, 8.02, -7.266], [6.12, 5.333, -7.227], [4.604, 8.013, -7.264], [-0.008, 10.657, -7.246], [-1.51, 7.993, -7.217], [-3.07, 5.349, -7.242], [0.014, 5.316, -7.234], [1.536, 2.614, -7.298], [-3.077, 8.773, -7.908], [3.079, 10.664, -5.345], [-1.53, 7.998, -5.336], [-0.003, 10.658, -5.351], [4.61, 7.999, -5.357], [0.006, 5.325, -5.344], [1.539, 8.005, -5.359], [-0.006, 0.008, -5.341], [1.539, 2.646, -5.373], [3.08, 5.328, -5.361], [1.536, 11.549, -4.72], [-3.076, 8.877, -4.717], [3.07, 3.55, -4.731], [3.076, 8.886, -4.722], [-1.534, 6.216, -4.716], [0.005, 8.886, -4.714], [4.609, 6.223, -4.72], [0.004, 3.545, -4.73], [1.543, 6.223, -4.727], [1.538, 11.546, -2.831], [-3.077, 8.882, -2.831], [3.077, 3.553, -2.831], [3.077, 8.882, -2.831], [-1.538, 6.217, -2.831], [0.0, 8.882, -2.831], [4.615, 6.217, -2.831], [0.0, 3.553, -2.831], [1.538, 6.217, -2.831], [4.615, 4.441, -2.204], [0.0, 1.776, -2.204], [1.538, 4.441, -2.204], [1.538, 9.77, -2.204], [-3.077, 7.105, -2.204], [-1.538, 9.77, -2.204], [3.077, 7.105, -2.204], [-1.538, 4.441, -2.204], [0.0, 7.105, -2.204], [4.615, 4.441, -0.317], [0.0, 1.776, -0.317], [1.538, 4.441, -0.317], [1.538, 9.77, -0.317], [-3.077, 7.105, -0.317], [-1.538, 9.77, -0.317], [3.077, 7.105, -0.317], [-1.538, 4.441, -0.317], [0.0, 7.105, -0.317], [3.077, 10.658, 0.307], [-1.538, 7.993, 0.307], [0.0, 10.658, 0.307], [4.615, 7.993, 0.307], [0.0, 5.329, 0.307], [1.538, 7.993, 0.307], [0.0, 0.0, 0.307], [1.538, 2.664, 0.307], [3.077, 5.329, 0.307], [3.077, 10.658, 2.2], [-1.538, 7.993, 2.2], [0.0, 10.658, 2.2], [4.615, 7.993, 2.2], [0.0, 5.329, 2.2], [1.538, 7.993, 2.2], [0.0, 0.0, 2.2], [1.538, 2.664, 2.2], [3.077, 5.329, 2.2], [4.615, 4.441, 2.831], [0.0, 1.776, 2.831], [1.538, 4.441, 2.831], [1.538, 9.77, 2.831], [-3.077, 7.105, 2.831], [-1.538, 9.77, 2.831], [3.077, 7.105, 2.831], [-1.538, 4.441, 2.831], [0.0, 7.105, 2.831], [4.619, 4.441, 4.715], [-0.004, 1.778, 4.717], [1.537, 4.443, 4.725], [1.541, 9.763, 4.717], [-3.073, 7.101, 4.714], [-1.532, 9.77, 4.718], [3.069, 7.103, 4.724], [-1.543, 4.436, 4.72], [0.001, 7.1, 4.725], [1.543, 11.538, 5.336], [-3.076, 8.881, 5.323], [3.083, 3.559, 5.343], [3.072, 8.875, 5.361], [-1.538, 6.207, 5.35], [0.009, 8.876, 5.35], [4.607, 6.218, 5.344], [-0.006, 3.557, 5.349], [1.535, 6.216, 5.376], [-3.078, 8.881, 7.196], [1.542, 11.533, 7.217], [4.601, 6.215, 7.229], [3.082, 3.561, 7.228], [-1.534, 6.203, 7.239], [-0.004, 3.564, 7.238], [0.014, 8.872, 7.241], [3.07, 8.867, 7.256], [1.535, 6.218, 7.282], [6.144, 5.32, 7.798], [-1.537, 7.987, 7.806], [1.54, 2.671, 7.802], [0.004, 10.653, 7.849], [-1.537, 2.66, 7.866], [3.078, 10.643, 7.872], [3.071, 5.331, 7.908], [-0.003, 5.332, 7.924], [1.544, 7.988, 7.946], [0.001, 0.005, 9.666], [-1.56, 8.005, 9.676], [1.54, 2.656, 9.672], [0.003, 10.648, 9.736], [-1.52, 2.65, 9.756], [-3.073, 5.318, 9.769], [3.074, 5.326, 9.829], [-0.008, 5.331, 9.854], [1.544, 7.988, 9.892], [-3.091, 8.889, 10.2], [1.536, 11.552, 10.336], [3.069, 3.53, 10.342], [0.03, 3.524, 10.368], [-0.045, 8.873, 10.372], [4.638, 6.2, 10.381], [-1.573, 6.261, 10.388], [3.134, 8.88, 10.478], [1.536, 6.197, 10.544], [1.765, 11.967, 12.146], [3.06, 3.08, 12.155], [-0.55, 8.98, 12.216], [-1.95, 6.65, 12.219], [0.108, 3.114, 12.222], [5.038, 6.275, 12.244], [-3.217, 8.913, 12.325], [3.435, 8.836, 12.406], [1.457, 6.171, 12.507], [1.335, 8.379, 13.378], [-0.772, 4.98, 13.38], [4.592, 4.187, 13.577], [1.76, 4.076, 13.795], [3.451, 6.742, 13.899], [2.716, 10.743, 13.958], [-1.44, 7.762, 14.265], [3.305, 2.998, 14.81], [-1.971, 4.113, 14.902], [-4.235, 8.154, 14.911], [0.897, 6.478, 15.178], [-0.448, 2.824, 15.202], [0.265, 9.817, 15.274], [2.768, 8.553, 16.025], [2.124, 1.937, 16.027], [-2.695, 7.521, 16.106], [2.722, 6.29, 16.144], [3.749, 4.421, 16.242], [-1.615, 5.616, 16.258], [1.849, 11.375, 16.806], [1.107, 4.508, 16.919], [1.053, 9.237, 17.226], [0.337, 2.506, 17.227], [4.558, 6.693, 17.274], [-0.799, 7.991, 17.22], [1.697, 7.004, 17.929], [-3.67, 8.392, 17.9], [5.157, 4.589, 17.987], [-0.217, 5.848, 17.978], [-0.313, 10.436, 18.293], [-1.066, 3.75, 18.324], [1.609, 2.774, 18.977], [2.356, 9.485, 18.869], [3.314, 5.004, 19.076], [-2.059, 6.36, 19.053], [3.572, 7.738, 19.096], [-1.802, 9.009, 19.054], [0.552, 5.343, 19.938], [1.303, 11.993, 19.922], [5.314, 6.788, 19.982], [-0.05, 8.144, 19.951], [2.284, 4.365, 20.833], [-3.092, 5.793, 20.838], [2.543, 7.123, 20.821], [-2.843, 8.422, 20.799], [-1.904, 4.017, 20.958], [-1.126, 10.596, 21.078], [1.521, 9.742, 21.606], [0.729, 3.074, 21.599], [0.697, 7.588, 21.902], [-0.054, 0.897, 21.91], [4.112, 5.071, 21.954], [-1.236, 6.473, 21.991], [1.249, 5.47, 22.658], [2.073, 12.153, 22.671], [0.165, 10.906, 22.817], [-0.651, 4.272, 22.727], [-0.529, 8.767, 23.205], [4.763, 7.453, 23.051]]}, "structure_relaxed_in_r2scan": {"lattice_angstrom": [[6.153, 5.329, 0.0], [-4.615, 7.993, 0.0], [2.129, 2.817, 38.472]], "species": ["Pd", "Pd", "Pd", "B", "B", "Pd", "Pd", "Pd", "Pd", "Pd", "B", "Pd", "Pd", "Pd", "Pd", "Pd", "Pd", "Pd", "Pd", "Si", "Si", "Si", "Si", "Si", "Si", "Si", "Si", "Si", "C", "C", "C", "C", "C", "C", "C", "C", "Si", "Si", "Si", "Si", "Si", "Si", "Si", "Si", "C", "C", "C", "C", "C", "C", "C", "C", "C", "Si", "Si", "Si", "Si", "Si", "Si", "Si", "Si", "Si", "Si", "C", "C", "C", "C", "C", "C", "C", "C", "C", "Si", "Si", "Si", "Si", "Si", "Si", "Si", "Si", "Si", "C", "C", "C", "C", "C", "C", "C", "C", "C", "Si", "Si", "Si", "Si", "Si", "Si", "Si", "Si", "Si", "C", "C", "C", "C", "C", "C", "C", "C", "C", "Si", "Si", "Si", "Si", "Si", "Si", "Si", "Si", "Si", "C", "C", "C", "C", "C", "C", "C", "C", "C", "Si", "Si", "Si", "Si", "Si", "Si", "Si", "Si", "Si", "C", "C", "C", "C", "C", "C", "C", "C", "C", "Si", "Si", "Si", "Si", "Si", "Si", "Si", "Si", "Si", "C", "C", "C", "C", "C", "C", "C", "C", "C", "Si", "Si", "Si", "Si", "Si", "Si", "Si", "Si", "Si", "C", "C", "C", "C", "C", "C", "C", "C", "C", "Si", "Si", "Si", "Si", "Si", "Si", "Pd", "Si", "Si", "Pd", "Pd", "Pd", "Pd", "Pd", "Pd", "Pd", "B", "B", "Pd", "Pd", "Pd", "Pd", "Pd", "Pd", "B", "B", "Pd", "Pd", "Pd", "Pd", "B", "B", "Pd", "Pd", "Pd", "Pd", "B", "B", "Pd", "Pd", "Pd", "Pd", "Pd", "Pd", "B", "B", "Pd", "Pd", "Pd", "Pd", "B", "B", "Pd", "Pd", "Pd", "Pd", "Pd", "Pd", "B", "B", "Pd", "Pd", "Pd", "Pd", "B", "B", "Pd", "Pd"], "cartesian_positions_angstrom": [[0.736, 11.7, -14.956], [-0.069, 5.026, -14.902], [1.519, 7.26, -14.854], [1.804, 9.859, -14.699], [1.028, 3.196, -14.778], [0.718, 0.644, -14.679], [-1.188, 7.753, -13.778], [2.687, 2.387, -13.81], [3.979, 6.385, -13.775], [3.252, 9.081, -13.464], [5.803, 5.388, -13.029], [-0.328, 2.796, -12.973], [2.454, 11.69, -12.641], [1.682, 4.631, -12.713], [0.648, 9.594, -12.749], [4.279, 4.072, -12.515], [-0.98, 5.485, -12.407], [1.545, 7.154, -12.239], [-3.083, 8.906, -11.866], [-1.245, 9.996, -10.83], [-0.209, 2.014, -10.739], [-3.078, 7.441, -10.048], [1.555, 9.893, -10.506], [1.547, 4.494, -10.414], [0.018, 7.169, -10.39], [-1.525, 4.557, -10.402], [3.016, 7.199, -10.398], [4.621, 4.519, -10.337], [4.61, 6.321, -9.832], [3.081, 8.983, -9.808], [-0.004, 8.964, -9.796], [3.077, 3.582, -9.772], [-1.541, 6.345, -9.719], [1.549, 11.651, -9.714], [0.008, 3.607, -9.758], [1.538, 6.248, -9.71], [-0.013, 8.909, -7.893], [4.613, 6.25, -7.894], [3.069, 3.53, -7.893], [3.073, 8.922, -7.891], [1.522, 11.556, -7.841], [0.011, 3.538, -7.884], [-1.508, 6.231, -7.832], [1.542, 6.231, -7.838], [3.082, 5.326, -7.264], [1.538, 8.021, -7.26], [6.116, 5.331, -7.218], [4.605, 8.014, -7.26], [-0.009, 10.66, -7.237], [-1.505, 7.988, -7.203], [-3.072, 5.352, -7.238], [0.016, 5.314, -7.233], [1.538, 2.606, -7.299], [-3.075, 8.76, -7.895], [3.078, 10.663, -5.344], [-1.528, 7.995, -5.332], [-0.005, 10.658, -5.348], [4.611, 7.999, -5.358], [0.005, 5.323, -5.345], [1.538, 8.005, -5.357], [-0.012, 0.004, -5.34], [1.538, 2.642, -5.375], [3.081, 5.328, -5.361], [1.535, 11.547, -4.716], [-3.077, 8.875, -4.716], [3.068, 3.55, -4.729], [3.077, 8.886, -4.721], [-1.534, 6.214, -4.712], [0.005, 8.886, -4.709], [4.609, 6.224, -4.716], [0.005, 3.544, -4.728], [1.541, 6.221, -4.726], [1.538, 11.546, -2.831], [-3.077, 8.882, -2.831], [3.077, 3.553, -2.831], [3.077, 8.882, -2.831], [-1.538, 6.217, -2.831], [0.0, 8.882, -2.831], [4.615, 6.217, -2.831], [0.0, 3.553, -2.831], [1.538, 6.217, -2.831], [4.615, 4.441, -2.204], [0.0, 1.776, -2.204], [1.538, 4.441, -2.204], [1.538, 9.77, -2.204], [-3.077, 7.105, -2.204], [-1.538, 9.77, -2.204], [3.077, 7.105, -2.204], [-1.538, 4.441, -2.204], [0.0, 7.105, -2.204], [4.615, 4.441, -0.317], [0.0, 1.776, -0.317], [1.538, 4.441, -0.317], [1.538, 9.77, -0.317], [-3.077, 7.105, -0.317], [-1.538, 9.77, -0.317], [3.077, 7.105, -0.317], [-1.538, 4.441, -0.317], [0.0, 7.105, -0.317], [3.077, 10.658, 0.307], [-1.538, 7.993, 0.307], [0.0, 10.658, 0.307], [4.615, 7.993, 0.307], [0.0, 5.329, 0.307], [1.538, 7.993, 0.307], [0.0, 0.0, 0.307], [1.538, 2.664, 0.307], [3.077, 5.329, 0.307], [3.077, 10.658, 2.2], [-1.538, 7.993, 2.2], [0.0, 10.658, 2.2], [4.615, 7.993, 2.2], [0.0, 5.329, 2.2], [1.538, 7.993, 2.2], [0.0, 0.0, 2.2], [1.538, 2.664, 2.2], [3.077, 5.329, 2.2], [4.615, 4.441, 2.831], [0.0, 1.776, 2.831], [1.538, 4.441, 2.831], [1.538, 9.77, 2.831], [-3.077, 7.105, 2.831], [-1.538, 9.77, 2.831], [3.077, 7.105, 2.831], [-1.538, 4.441, 2.831], [0.0, 7.105, 2.831], [4.618, 4.441, 4.717], [-0.004, 1.779, 4.719], [1.538, 4.444, 4.726], [1.54, 9.764, 4.717], [-3.074, 7.101, 4.716], [-1.533, 9.77, 4.72], [3.07, 7.104, 4.725], [-1.543, 4.436, 4.721], [0.001, 7.101, 4.726], [1.543, 11.538, 5.334], [-3.077, 8.881, 5.322], [3.082, 3.559, 5.343], [3.071, 8.876, 5.358], [-1.537, 6.207, 5.348], [0.009, 8.877, 5.349], [4.607, 6.218, 5.343], [-0.005, 3.559, 5.348], [1.535, 6.218, 5.374], [-3.079, 8.881, 7.197], [1.541, 11.532, 7.217], [4.599, 6.215, 7.231], [3.08, 3.562, 7.231], [-1.533, 6.204, 7.24], [-0.002, 3.565, 7.239], [0.015, 8.872, 7.242], [3.072, 8.871, 7.255], [1.536, 6.219, 7.283], [6.143, 5.32, 7.794], [-1.539, 7.987, 7.802], [1.54, 2.669, 7.806], [0.003, 10.654, 7.844], [-1.536, 2.663, 7.859], [3.078, 10.646, 7.871], [3.07, 5.33, 7.906], [-0.002, 5.333, 7.922], [1.547, 7.989, 7.941], [-0.002, 0.004, 9.66], [-1.56, 8.002, 9.669], [1.541, 2.655, 9.68], [0.001, 10.649, 9.731], [-1.518, 2.653, 9.748], [-3.072, 5.323, 9.773], [3.074, 5.321, 9.832], [-0.007, 5.329, 9.857], [1.542, 7.988, 9.893], [-3.094, 8.882, 10.205], [1.534, 11.558, 10.338], [3.074, 3.524, 10.346], [0.031, 3.522, 10.373], [-0.05, 8.874, 10.359], [4.638, 6.204, 10.365], [-1.574, 6.266, 10.39], [3.136, 8.884, 10.486], [1.535, 6.198, 10.553], [1.726, 11.968, 12.149], [3.084, 3.083, 12.158], [-0.565, 8.97, 12.2], [-1.91, 6.675, 12.222], [0.109, 3.112, 12.227], [5.012, 6.3, 12.227], [-3.262, 8.872, 12.324], [3.463, 8.816, 12.398], [1.448, 6.162, 12.496], [1.334, 8.38, 13.367], [-0.732, 5.0, 13.4], [4.586, 4.235, 13.603], [1.764, 4.069, 13.783], [3.423, 6.749, 13.885], [2.755, 10.737, 13.873], [-1.44, 7.781, 14.293], [3.313, 2.987, 14.785], [-1.951, 4.097, 14.899], [-4.228, 8.153, 14.951], [0.909, 6.51, 15.207], [-0.434, 2.793, 15.193], [0.309, 9.846, 15.271], [2.774, 8.567, 16.019], [2.138, 1.97, 16.044], [-2.657, 7.541, 16.122], [2.714, 6.251, 16.157], [3.734, 4.392, 16.273], [-1.616, 5.612, 16.254], [1.862, 11.382, 16.826], [1.077, 4.522, 16.907], [1.072, 9.251, 17.212], [0.328, 2.513, 17.23], [4.554, 6.683, 17.271], [-0.791, 7.993, 17.226], [1.714, 7.012, 17.938], [-3.658, 8.408, 17.908], [5.162, 4.597, 17.99], [-0.215, 5.889, 17.986], [-0.293, 10.431, 18.311], [-1.077, 3.754, 18.316], [1.617, 2.793, 18.977], [2.354, 9.489, 18.891], [3.309, 5.008, 19.078], [-2.08, 6.356, 19.045], [3.575, 7.753, 19.114], [-1.788, 9.033, 19.065], [0.532, 5.338, 19.934], [1.289, 12.013, 19.927], [5.338, 6.796, 19.968], [-0.047, 8.127, 19.953], [2.276, 4.345, 20.807], [-3.113, 5.769, 20.816], [2.554, 7.125, 20.824], [-2.828, 8.428, 20.795], [-1.911, 4.02, 20.963], [-1.128, 10.58, 21.078], [1.502, 9.731, 21.615], [0.733, 3.071, 21.613], [0.693, 7.576, 21.904], [-0.06, 0.873, 21.884], [4.092, 5.053, 21.943], [-1.248, 6.469, 21.996], [1.256, 5.478, 22.647], [2.061, 12.145, 22.645], [0.158, 10.926, 22.802], [-0.654, 4.287, 22.692], [-0.539, 8.763, 23.224], [4.746, 7.452, 23.02]]}}], "notes_on_the_results": {"notes": ["in 1 of its 2 cells the two crystals have mixed, so the interface isn't abrupt: the barrier there is that of the mixed layer found, and not of the contact's own crystal and face, and the interface energy includes the heat of that reaction, as far as this thin cell and short search let it go", "the search could add or remove atoms at the chemical potentials given, as if from a reservoir, and the interface energy includes what that gained; had the two crystals been their only source, with pure elements left over, the same cells would give 1.90 J/m², or less if those elements reacted in turn"]}, "run_times": ["structure search with the learned potential PET-MAD, 2 runs (230 to 248 atoms): 1,704 to 1,835 s each on 16 vCPUs (AMD EPYC).", "r²SCAN relaxation in our DFT code, 2 runs (230 to 248 atoms): 206 to 1,301 s each on 16 vCPUs (AMD EPYC, Intel Xeon).", "r²SCAN single point in our DFT code (230 atoms): 768 s on 16 vCPUs (AMD EPYC).", "r²SCAN single point in our DFT code (248 atoms): 635 s on 16 vCPUs (AMD EPYC)."]}